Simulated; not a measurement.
{"formula": "GaCl3", "space_group": "C2/m", "property": "relaxed structure and formation energy", "method": {"name": "r²SCAN+rVV10", "program": "dft", "known_error": "On crystals of molecules or chains in our tests, it missed measured formation enthalpies by 0.07 eV per atom and volumes by 3% on average. Its competing phases and elements may have used any of our builds. Put on one zero, their energies agreed within 0.13 meV per atom in nine of ten, but about one magnetic run in fifty ended in another state."}, "notes": ["A learned potential took the relaxation's first steps, and DFT finished it. No distortion of lower symmetry was looked for, except any that an order of spins or orbitals brings, so the crystal may be unstable against one.", "The hull is built from a list of measured and predicted phases of these elements, in the same method. Most of those were relaxed by a learned potential and then loosely by DFT, which in a few left the potential's cell as it was.", "The cohesive energy is relative to free atoms, and not to free molecules.", "A label such as Cl1 counts that element's sites, in the structure's order.", "The formation energy is relative to α-Ga and Cl₂ molecules.", "Another structure of this formula may hold other molecules, as an isomer does, and then isn't a form of the same compound.", "In a crystal of molecules, the gap in r²SCAN+rVV10 was typically 35 to 45% narrower than by G₀W₀ in our tests."], "structure": {"cell": {"a": 11.947, "b": 6.742, "c": 6.959, "beta": 125.78}, "sites": [["Ga", "4i", 0.1599, 0, 0.2322], ["Cl", "4g", 0, 0.2414, 0], ["Cl", "4i", 0.1937, 0, 0.5682], ["Cl", "4i", 0.3231, 0, 0.1965]], "relaxed_in": "r²SCAN+rVV10", "before_relaxation": {"source": "a measured one from the Crystallography Open Database", "space_group": "C2/m", "cell": {"a": 11.948, "b": 6.855, "c": 7.05, "beta": 125.69}, "sites": [["Ga", "4i", 0.1587, 0, 0.23], ["Cl", "4g", 0, 0.2369, 0], ["Cl", "4i", 0.1924, 0, 0.5591], ["Cl", "4i", 0.3213, 0, 0.1953]]}}, "values": {"formation_energy_eV_per_atom": -1.361, "energy_above_hull_meV_per_atom": 0, "cohesive_energy_eV_per_atom": 3.1, "band_gap_eV": 4.7, "gap_is_direct": false, "least_direct_gap_eV": 4.71, "density_g_per_cm3": 2.57, "volume_Å3_per_atom": 28.42, "magnetic_order": "none", "dimensions_of_bonding": 0, "is_polar": false, "nearest_neighbours_Å": {"Ga–Cl": 2.11}, "neighbours": {"Ga": "4 Cl (1 at 2.11, 1 at 2.13 and 2 at 2.30 Å) [GaCl₄ tetrahedron, angles 90 to 122°]", "Cl1": "2 Ga at 2.30 Å (90° apart)", "Cl2": "1 Ga at 2.13 Å", "Cl3": "1 Ga at 2.11 Å"}, "shortest_distances_of_other_pairs_Å": {"Ga–Ga": 3.26}, "lowest_mixture_of_other_formulas": [{"formula": "Ga3Cl7", "space_group": "Pna2_1", "share_of_atoms": 0.833, "formation_energy_eV_per_atom": -1.287, "structure_is_from": "the Materials Project"}, {"formula": "Cl2", "space_group": "Cmce", "share_of_atoms": 0.167, "formation_energy_eV_per_atom": -0.207, "structure_is_from": "the Materials Project"}], "energy_above_that_mixture_meV_per_atom": -254}, "measured": ["Measured at an unlisted temperature: a = 11.948 Å, b = 6.855 Å, c = 7.050 Å and β = 125.69° (Zeitschrift für Kristallographie 219, 88, 2004; COD 8103997). The relaxed volume is 3.0% smaller. In the measured cell, the relaxed fractional coordinates put every atom within 0.06 Å of its measured place.", "The measured enthalpy of formation is −1.36 eV per atom, at 298 K, taken here to be of the form with space group C2/m (quoted by Stevanović et al., Physical Review B, 2012).", "The measured melting point is 351 K (quoted by Seko et al., arXiv:1310.1546, 2013).", "A measured enthalpy of formation is usually for about 298 K, and from the elements in their standard states. It includes zero-point motion and the heat that the compound and its elements take up from 0 K, which a calculated formation energy leaves out.", "Measured on GaCl3 (phase not stated): cohesive energy 2.97 eV per atom (heats of formation).", "Measured on GaCl3 (triclinic, P-1): density 2.47 g/cm³.", "Measured on GaCl3 (phase not stated): density 2.47 g/cm³ (298 K).", "Measured: formation enthalpy -525 kJ/mol (298 K, thermochemical tables).", "Measured: volume 29.31 Å³/atom (diffraction)."], "notes_on_the_results": {"notes": ["Through its 4 Cl, Ga shares an edge with 1 Ga.", "The strongest bonds, judged by their lengths, form separate Ga₂Cl₆ groups, and the shortest contact between those is Cl–Cl at 3.49 Å.", "Another structure of this formula, one built by analogy with a form of GaBr₃, in space group P2_1/c, lies 5 meV per atom below the crystal, which counts as a tie, and its volume is about 7% smaller.", "No moments survive from a start with parallel spins.", "The band gap is indirect, from a point near k = (0.13, 0, 0.12) to Γ. At their nearest, the two edges' k-points lie 0.19 Å⁻¹ apart. The least direct gap lies at Γ. Here k is in the reciprocal axes of the conventional cell."]}, "run_times": {"relaxation_and_ground_state": ["r²SCAN+rVV10 single point (8 atoms, 48 k-points, spin-polarised): 6 s on 4 vCPUs (AMD EPYC).", "r²SCAN+rVV10 relaxation, 2 runs (8 atoms): 5 s (192 k-points, 2 steps) and 14 s (48 k-points, 8 steps) on 16 vCPUs.", "r²SCAN+rVV10 single point with band energies, 2 runs (8 atoms, 48 k-points): 5 s (bands at 16 k-points) and 10 s (bands at 69 k-points) on 4 vCPUs (AMD EPYC).", "Together these used 6.5 vCPU-minutes."]}}